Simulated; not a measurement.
{"formula": "LiSrTa2O6F", "space_group": "Imma", "property": "orbital make-up of the electronic states", "method": {"name": "r²SCAN, with Löwdin's projections of the states", "program": "our DFT code", "known_error": "In our tests on 61 crystals, our DFT code and VASP agreed within 0.05 eV on a centre and 1 point on a share nine times in ten, but another choice of orbitals often changes a share by 10 to 60% of itself, and typically moves a centre by 0.1 eV, or by 0.3 for an early metal's d and 0.7 for a metal's p."}, "notes": ["Our DFT code projects the states on free atoms' orbitals, made orthogonal by Löwdin's method, and our own script averages over energy, so counts and shares are approximate.", "A shell's centre is the mean energy of the middle 80% of its filled states, over all its element's atoms, and its marks are the means around their 10% and 90% points. Its count includes its share of the bonds, so a formally empty shell has one too.", "What a shell has below the lowest energy that is counted, as in the 2s bands of N, O and F, is left out, so its count can be short.", "Energies are from the valence-band top, and states are counted down to −12 eV. A shell may have gaps between its marks, so its centre is a mean and needn't be a level. Weight in a distant band can pull a mark far out, and the centre too.", "The shares of the highest filled and the lowest empty state are means over any states that are degenerate with them. Those within 0.3 eV can differ, since a flatter band nearby can outweigh that state.", "The rest of the states lies in shells that aren't named, such as most elements' outer s, or in no orbital, as between the atoms. Most metals' empty p shells aren't projected on, so their neighbours' counts and shares take in part of that weight.", "The empty d shell of Sr is projected on for the shares, and not for the counts.", "The d shell of Sr is wide enough to take in part of the neighbours' states, so its weight in the filled states can be too high.", "These states are calculated without spin–orbit coupling, which would split Ta 5d.", "The remaining notes are on the crystal's structure and ground state.", "In a wide-gap oxide of Ti, V, Nb, Ta, Mo or W, the gap in r²SCAN is typically 0 to 15% below the measured edge of absorption, by our tests."], "structure": {"cell": {"a": 7.352, "b": 7.449, "c": 10.438}, "sites": [["Li", "4c", 0.25, 0.25, 0.25], ["Sr", "4a", 0, 0, 0], ["Ta", "4b", 0, 0, 0.5], ["Ta", "4d", 0.25, 0.25, 0.75], ["O", "4e", 0, 0.25, 0.4384], ["O", "4e", 0, 0.25, 0.8212], ["O", "16j", 0.1941, 0.0603, 0.6244], ["F", "4e", 0, 0.25, 0.1502]], "relaxed_in": "r²SCAN", "starting_structure": "a calculated one from the Materials Project"}, "values": {"filled_shells": {"Ta 5d": {"electrons_per_atom": 2.3, "centre_eV": -3.58, "lower_mark_eV": -4.9, "upper_mark_eV": -1.6}, "O 2p": {"electrons_per_atom": 5.0, "centre_eV": -2.15, "lower_mark_eV": -4.5, "upper_mark_eV": -0.4}, "F 2p": {"electrons_per_atom": 5.8, "centre_eV": -3.06, "lower_mark_eV": -3.5, "upper_mark_eV": -2.6}}, "shares_within_0.3_eV_of_the_valence_band_top_percent": {"O 2p": 97, "Ta 5d": 1, "the rest": 2}, "shares_within_0.3_eV_of_the_conduction_band_bottom_percent": {"Ta 5d": 84, "O 2p": 12, "Sr 4d": 1, "the rest": 3}, "shares_of_the_highest_filled_state_percent": {"O 2p": 97, "Ta 5d": 1, "Sr 4d": 1, "the rest": 1}, "shares_of_the_lowest_empty_state_percent": {"Ta 5d": 89, "O 2p": 6, "Sr 4d": 2, "the rest": 3}}, "ground_state": {"method": "r²SCAN", "program": "our DFT code", "energy_above_hull_meV_per_atom": 30, "magnetic_order": "none"}, "run_times": {"this_property": ["Our DFT code, r²SCAN single point with density of states, 2 runs (22 atoms, 4×4×4 k-mesh, 9×9×9 k-mesh for the density of states): 37 to 48 s each on 16 vCPUs (Intel Xeon).", "Of these, the runs added for the analysis of the shells (methods run: r²SCAN) used 13 vCPU-minutes.", "Of these, the runs added for the analysis of the band edges (methods run: r²SCAN) used 9.9 vCPU-minutes.", "A calculation may also rest on runs that weren't added for it."]}}